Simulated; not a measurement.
{"formula": "YbCu2", "space_group": "Imma", "property": "shifts of the vibrations at Γ with pressure", "method": {"name": "harmonic modes at Γ, from force constants by perturbation theory in r²SCAN, in cells with 2% less and more volume, with the shape and atoms relaxed", "program": "The DFT code, with our own scripts for the modes and their slopes", "known_error": "In our only test on a metal, Sb, the slope was nearly twice the measured one, while in 14 insulators without moments, half of 62 measured slopes, all under 10 cm⁻¹ per GPa, were met within 0.4."}, "notes": ["A Grüneisen parameter is −d ln ν/d ln V, and a slope is that times the frequency over the bulk modulus, both at zero pressure and 0 K.", "In our tests, two codes' Grüneisen parameters differed by up to 0.15 for lines above 170 cm⁻¹, and mostly by up to 0.4 for those from 90 to 150, and none under 90 was compared. For a line near 90 cm⁻¹ that pressure softens fast, they were −5.9 and −4.4.", "In our tests on 20 non-magnetic metals in r²SCAN, 1.5 times the k-points along each axis changed the highest line's Grüneisen parameter by 3% or less in 18, and by 10 and 14% in the other two.", "The k-points can move a metal's low modes far: in our tests a denser mesh raised one by half in one metal, and made a large imaginary one real in another.", "The values leave out spin–orbit coupling.", "The remaining notes are on the crystal's structure and ground state.", "r²SCAN binds trivalent Yb too weakly, by about 0.6 eV for each Yb atom beyond its usual error, and divalent YbCl₂ by 0.4, in our tests against measurement. It also puts Yb's filled 4f levels too high, which narrows the gap of a compound of divalent Yb or closes it."], "caution": "Some of these results are doubtful; see the notes after them.", "values": {"highest_mode_slope_cm-1_per_GPa": 4.2, "highest_mode_gruneisen_parameter": 1.67, "least_gruneisen_parameter_of_modes_from_50_cm-1": 0.6, "modes": [{"frequency_cm-1": 78, "symmetry": "Ag", "allowed_in": "Raman", "gruneisen_parameter": 2.0, "slope_cm-1_per_GPa": 2.0, "kinetic_energy_and_motion": "Yb 77%, Cu 23%"}, {"frequency_cm-1": 92, "symmetry": "B2g", "allowed_in": "Raman", "gruneisen_parameter": 1.5, "slope_cm-1_per_GPa": 1.7, "kinetic_energy_and_motion": "Yb 99%"}, {"frequency_cm-1": 96, "symmetry": "B3g", "allowed_in": "Raman", "gruneisen_parameter": 1.0, "slope_cm-1_per_GPa": 1.2, "kinetic_energy_and_motion": "Yb 77%, Cu 23%"}, {"frequency_cm-1": 108, "symmetry": "B1g", "allowed_in": "Raman", "gruneisen_parameter": 0.6, "slope_cm-1_per_GPa": 0.9, "kinetic_energy_and_motion": "Cu 100%"}, {"frequency_cm-1": 110, "symmetry": "B2u", "allowed_in": "infrared", "gruneisen_parameter": 1.5, "slope_cm-1_per_GPa": 2.1, "kinetic_energy_and_motion": "Cu 64%, Yb 36%"}, {"frequency_cm-1": 111, "symmetry": "B3g", "allowed_in": "Raman", "gruneisen_parameter": 0.7, "slope_cm-1_per_GPa": 1.0, "kinetic_energy_and_motion": "Cu 91%"}, {"frequency_cm-1": 112, "symmetry": "B1u", "allowed_in": "infrared", "gruneisen_parameter": 2.3, "slope_cm-1_per_GPa": 3.3, "kinetic_energy_and_motion": "Cu 75%, Yb 25%"}, {"frequency_cm-1": 128, "symmetry": "B3u", "allowed_in": "infrared", "gruneisen_parameter": 1.6, "slope_cm-1_per_GPa": 2.7, "kinetic_energy_and_motion": "Cu 58%, Yb 42%"}, {"frequency_cm-1": 144, "symmetry": "B1u", "allowed_in": "infrared", "gruneisen_parameter": 2.4, "slope_cm-1_per_GPa": 4.5, "kinetic_energy_and_motion": "Cu 83%, Yb 17%"}, {"frequency_cm-1": 146, "symmetry": "Ag", "allowed_in": "Raman", "gruneisen_parameter": 2.9, "slope_cm-1_per_GPa": 5.5, "kinetic_energy_and_motion": "Cu 77%, Yb 23%"}, {"frequency_cm-1": 154, "symmetry": "B2u", "allowed_in": "infrared", "gruneisen_parameter": 1.3, "slope_cm-1_per_GPa": 2.7, "kinetic_energy_and_motion": "Cu 93%"}, {"frequency_cm-1": 166, "symmetry": "B3g", "allowed_in": "Raman", "gruneisen_parameter": 2.0, "slope_cm-1_per_GPa": 4.4, "kinetic_energy_and_motion": "Cu 86%"}, {"frequency_cm-1": 181, "symmetry": "Ag", "allowed_in": "Raman", "gruneisen_parameter": 2.18, "slope_cm-1_per_GPa": 5.1, "kinetic_energy_and_motion": "Cu 100%"}, {"frequency_cm-1": 195, "symmetry": "B2g", "allowed_in": "Raman", "gruneisen_parameter": 1.69, "slope_cm-1_per_GPa": 4.3, "kinetic_energy_and_motion": "Cu 99%"}, {"frequency_cm-1": 196, "symmetry": "Au", "allowed_in": "neither Raman nor infrared", "gruneisen_parameter": 1.67, "slope_cm-1_per_GPa": 4.2, "kinetic_energy_and_motion": "Cu 100%"}], "bulk_modulus_GPa": 77, "percent_change_of_axes_for_1_percent_of_volume": {"a": 0.24, "b": 0.46, "c": 0.29}}, "structure": {"cell": {"a": 4.231, "b": 6.793, "c": 7.244}, "sites": [["Yb", "4e", 0, 0.25, 0.0478], ["Cu", "8h", 0, 0.0585, 0.663]], "relaxed_in": "r²SCAN", "starting_structure": "a measured one from the Crystallography Open Database"}, "ground_state": {"method": "r²SCAN", "program": "dft", "energy_above_hull_meV_per_atom": 0, "magnetic_order": "none"}, "notes_on_the_results": {"notes": ["If it's really a metal, free electrons largely hide the infrared lines.", "A separate calculation of its harmonic spectrum, by frozen waves, found no imaginary mode at its own wavevectors.", "The remaining notes are on the crystal's structure and ground state.", "Learned potentials relaxed some other structures of this formula and put them higher, and DFT didn't calculate them, so one may still be lower.", "Spin–orbit coupling takes the ground state's density of states at the Fermi level from 0.57 to 1.22 per eV per atom. So large a change may come from a sharp peak, and is then unreliable."]}, "run_times": {"this_property": ["r²SCAN relaxation in a fixed cell, 6 runs (6 atoms, 864 k-points): from 6 s (2 steps) to 25 s (4 steps) on 16 vCPUs, summing to 87 s.", "r²SCAN DFPT Γ-point phonons with their ground state, 3 runs (6 atoms, 864 k-points): 5.5 to 20 min each on 16 vCPUs, summing to 43 min.", "Together these used 12 vCPU-hours."]}}